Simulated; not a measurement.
{"formula": "Ta3NbGa2B2", "space_group": "P3m1", "property": "plasma frequency and Fermi velocity", "method": {"name": "r²SCAN", "program": "The DFT code and BoltzTraP2 26.3.1", "known_error": "In our tests on 28 metals, its plasma frequencies missed the measured ones by 13% in the median and were mostly too high, most of all in the magnets Fe and FeSn, at 1.7 and 2.6 times the measured."}, "notes": ["BoltzTraP2 interpolated the bands from 4300 irreducible k-points. The sums over the Fermi surface are at 300 K, without spin–orbit coupling. The plasma frequency is Drude's, unscreened. All electrons are taken to have one mean free path λ, which isn't calculated. Correlations that make electrons heavier are left out."], "structure": {"cell": {"a": 3.189, "c": 13.546}, "sites": [["Ta", "1a", 0, 0, 0], ["Ta", "1a", 0, 0, 0.3144], ["Ta", "1b", "1/3", "2/3", 0.4985], ["Nb", "1b", "1/3", "2/3", 0.8145], ["Ga", "1a", 0, 0, 0.6565], ["Ga", "1b", "1/3", "2/3", 0.1572], ["B", "1c", "2/3", "1/3", 0.4065], ["B", "1c", "2/3", "1/3", 0.9075]], "relaxed_in": "r²SCAN", "starting_structure": "a calculated one from the Open Quantum Materials Database"}, "values": {"plasma_frequency_eV": 3.7, "rms_fermi_velocity_1e5_m_per_s": 6.01, "resistivity_times_mean_free_path_1e-16_ohm_m2": 22.8, "lowest_plasma_frequency_eV": 3.65, "highest_plasma_frequency_eV": 3.8, "resistivity_times_mean_free_path_along_best_axis_1e-16_ohm_m2": 20.0, "resistivity_times_mean_free_path_along_worst_axis_1e-16_ohm_m2": 24.6}, "ground_state": {"method": "r²SCAN", "program": "dft", "energy_above_hull_meV_per_atom": 102, "magnetic_order": "none"}, "notes_on_the_results": {"notes": ["The plasma frequency is 3.65 eV in the ab plane and 3.80 along c, with a root mean square of 3.70. On their own k-mesh, these sums have 0.22 states per eV and atom at the Fermi level.", "The resistivity times λ is 24.6 × 10⁻¹⁶ Ω m² in the ab plane and 20.0 along c, with a harmonic mean of 22.8."]}, "run_times": {"this_property": ["r²SCAN single point with band energies, 2 runs (8 atoms, 432 k-points): 21 s (bands at 100 k-points) and 23 s (bands at 181 k-points) on 4 vCPUs (AMD EPYC).", "r²SCAN single point with band energies, 8 runs (8 atoms, 432 k-points): from 13 s (bands at 550 k-points) to 37 s (bands at 2,150 k-points) on 16 vCPUs (AMD EPYC), summing to 2.7 min.", "BoltzTraP2, band interpolation and Boltzmann transport, 4 runs (8 atoms, 6 bands): from 6 s (181 irreducible k-points) to 14 s (1,286 irreducible k-points) on 4 vCPUs (AMD EPYC), summing to 35 s.", "BoltzTraP2, band interpolation and Boltzmann transport (8 atoms, 6 bands, 4,300 irreducible k-points): 97 s on 32 vCPUs (AMD EPYC).", "Together these used 1.7 vCPU-hours."]}}